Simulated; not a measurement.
{"formula": "BiScO3", "space_group": "C2/m", "property": "effective masses", "method": {"name": "r²SCAN without spin–orbit coupling or phonons, as the bare bands' conductivity masses, averaged over each edge's carriers at 300 K", "program": "The DFT code and BoltzTraP2 26.3.1", "known_error": "Without spin–orbit coupling, masses in compounds of Tl, Pb, Bi, Po or At can be far off, and in our tests on two lead chalcogenides were about four times the measured ones or more."}, "notes": ["A carrier's mass is the harmonic mean over directions.", "The distance to the next band is the least at one k-point, among the states within 0.1 eV of the edge.", "Spin–orbit coupling on its heavy atoms can change the masses markedly.", "Coordinates of k are in the reciprocal axes of the conventional cell.", "The remaining notes are on the crystal's structure and ground state.", "With spin–orbit coupling a gap in r²SCAN is usually too narrow, so it needn't be nearer the real one than the gap without."], "structure": {"cell": {"a": 11.039, "b": 3.971, "c": 6.573, "beta": 97.07}, "sites": [["Bi", "4i", 0.124, 0, 0.3504], ["Sc", "4i", 0.3658, 0, 0.0815], ["O", "4i", 0.1651, 0, 0.0093], ["O", "4i", 0.3167, 0, 0.3782], ["O", "4i", 0.4475, 0, 0.8021]], "relaxed_in": "r²SCAN", "starting_structure": "a calculated one from the Alexandria database"}, "values": {"electron_mass_mₑ": 0.98, "electron_masses_by_direction_mₑ": {"at 23° from c": 0.62, "along b": 1.1, "at 2° from [101]": 2.0}, "electron_density_of_states_mass_mₑ": 1.5, "effective_density_of_conduction_states_at_300_K_per_cm3": 4.6e+19, "conduction_bottom_at": "near k = (0.84, 0, 0.43)", "distance_to_the_next_conduction_band_eV": 0.22, "hole_mass_mₑ": 2.3, "hole_masses_by_direction_mₑ": {"at 3° from c": 1.5, "along b": 1.8, "at 3° from the normal to the bc plane": 11}, "hole_density_of_states_mass_mₑ": 4.1, "effective_density_of_valence_states_at_300_K_per_cm3": 2.1e+20, "valence_top_at": "near k = (0.07, 0.45, 0.01)", "distance_to_the_next_valence_band_eV": 0.51}, "ground_state": {"method": "r²SCAN", "program": "dft", "energy_above_hull_meV_per_atom": 38, "magnetic_order": "none"}, "notes_on_the_results": {"notes": ["The remaining notes are on the crystal's structure and ground state.", "Another structure of this formula, one from the Materials Project in space group C2/c, lies 13 meV per atom below the crystal.", "Without spin–orbit coupling, a wide gap in r²SCAN of an oxide of Bi is typically within about 10% of the measured edge of absorption."]}, "run_times": {"this_property": ["r²SCAN single point with band energies, 2 runs (10 atoms, 72 k-points): 7 s (bands at 2 k-points) and 14 s (bands at 112 k-points) on 4 vCPUs (AMD EPYC).", "r²SCAN single point with band energies, 4 runs (10 atoms, 72 k-points): from 7 s (bands at 250 k-points) to 9 s (bands at 275 k-points) on 16 vCPUs (AMD EPYC), summing to 31 s.", "BoltzTraP2, band interpolation and Boltzmann transport (10 atoms, 3 bands, 597 irreducible k-points): 7 s on 4 vCPUs (Intel Xeon).", "Together these used 10 vCPU-minutes."]}}